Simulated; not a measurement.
{"layers_of": "HCOO", "formula": "CHO2", "series": "Only the coverage changes.", "face": "Ru(0001)", "about": "Part of a network of reactions for the thermal atomic layer deposition of Ru on itself. The slab was cut from the crystal at rev-vdW-DF2's lattice (a = 2.711, c = 4.276 Å), and is 6.4 Å thick, with its lowest 50% of atoms held. In rev-vdW-DF2's tests of this slab with Cl, CO and an adatom, a finer k-mesh than the energies' moved an energy of adsorption by up to 0.01 eV (0.5%), a wider cell (where the site was the same) by 0.01 eV (0.6%), and more held layers by 0.07 eV (3.3%), where the percentages are of those energies' mean size.", "method": "Plane-wave PAW DFT in our DFT code. rev-vdW-DF2 made the structures and vibrations, from starts that learned potentials proposed, and r²SCAN+rVV10, optB88-vdW and RPBE are single points on those structures. optB88-vdW is close kin to rev-vdW-DF2, so their agreement shows little. RPBE has no dispersion, so it binds large fragments too weakly, to the slab and to each other. A star marks what is adsorbed. Energies are electronic, with no zero-point energy unless they say so. PET-MAD ran with D3 dispersion. The slab is Ru64, with its lowest 32 atoms held, in a cell of 1.02 nm² by 25 Å, with a dipole correction. Its k-mesh is 2×2 shifted for structures and 3×3 shifted for energies, which are extrapolated from a Gaussian smearing of 0.2 eV. Each energy had a search for lower electronic states. rev-vdW-DF2's also tested for a magnet, and the other methods have spin only where it found one. Each layer is the lowest that was found with every copy whole and touching the slab, and with no atom of the slab over about 1.8 Å from its site. It has to repeat with the cell, so an order that doesn't fit is missed. Copies may not come within bonding distance, of about 1.25 single bonds, except by metal, Si or B atoms, or as bare P. Nothing here tests a layer against breaking up, or against a compound of the film.", "known_errors": ["Against 9 binding energies of H, O and small molecules on Ru, Rh and Ir, derived from measurements, the mean absolute error was 0.33 eV (29% of the mean size) in rev-vdW-DF2, 0.49 (43%) in r²SCAN+rVV10, 0.33 (29%) in optB88-vdW and 0.29 (25%) in RPBE. In rev-vdW-DF2, all of them were too strong. RPBE's error is mostly that of NH₃ and two alkanes, which it binds too weakly or not at all. In rev-vdW-DF2, 7 differences between them of over 0.2 eV (0.61 on average) were 25% off, and 100% had the right sign. So rev-vdW-DF2 missed our pass mark (0.2 eV and 25%, with differences under 50% off and 85% right in sign). Trends between faces are barely tested. No measured case had a halogen, a precursor or a large ligand, or was on Mo or a compound.", "Against the 7 densest layers seen in vacuum on Ru and Rh, the mean absolute error was 0.10 of a layer (17% of the mean size) in rev-vdW-DF2, 0.14 (23%) in r²SCAN+rVV10, 0.10 (17%) in optB88-vdW and 0.08 (14%) in RPBE. Ours end where one more molecule binds by under 30 kT, partly at assumed temperatures, and Cl's and Br's were 56% and 31% too dense in rev-vdW-DF2, though slow sticking may limit the measured ones. Against 2 measured falls of binding with coverage on Ru, the mean absolute error was 0.18 eV (41% of the mean size) in rev-vdW-DF2, 0.15 (34%) in r²SCAN+rVV10, 0.18 (40%) in optB88-vdW and 0.07 (16%) in RPBE. So rev-vdW-DF2 met our pass mark (20% in the layers, and 0.2 eV and 50% in the falls). No measured case was of a large ligand, or on Mo or a compound.", "For 42 random fragments and faces, a search twice as long from another seed differed by 0.010 eV a copy on average over 216 counts (4% of their mean change with coverage), and 0.24 at worst, where no atom of the slab had moved by over 0.8 Å. Where one had, it was 0.037 eV a copy on average over 69 counts (11% of their mean change with coverage), and 0.23 at worst.", "In 54 random cases with no spin in the narrower cells, VASP's r²SCAN+rVV10 gave the changes in a copy's mean energy with coverage within 0.011 eV of this program's on average (2.4% of their mean size), and 0.05 eV at worst."], "search": "At each count the learned potential PET-MAD began 64 to 112 relaxations, of ordered and random arrangements and of changes to the lowest. Another learned potential also ranked the lowest, with short anneals. DFT relaxed up to 4 of each count, and a lower one may exist.", "reaction": "2 H2O(g) + CH4(g) → HCOO* + 3.5 H2(g)", "how_to_read": "A further copy's energy is the mean for those added since the row before. Structures have z from the clean slab's highest atom, and leave out H. Distances between copies leave out H. Only the last listed copy vibrates, with everything else still, and it needn't be a typical one.", "clean_face_in_rev-vdW-DF2": {"sides_Å": [[10.84, 0.0], [-5.42, 9.39]], "repeats_of_its_smallest_cell": 16, "work_function_eV": 5.3, "highest_atoms_Å": "Ru 0.01 1.56 -2.06; Ru -1.35 3.91 -2.06; Ru -2.70 6.26 -2.06; Ru -4.06 8.60 -2.06; Ru 2.72 1.56 -2.06; Ru 1.36 3.91 -2.06; Ru 0.01 6.26 -2.06; Ru -1.35 8.60 -2.06; Ru 5.43 1.56 -2.06; Ru 4.07 3.91 -2.06; Ru 2.72 6.26 -2.06; Ru 1.36 8.60 -2.06; Ru 8.14 1.56 -2.06; Ru 6.78 3.91 -2.06; Ru 5.43 6.26 -2.06; Ru 4.07 8.60 -2.06; Ru 1.36 0.78 0.00; Ru 0.00 3.13 0.00; Ru -1.35 5.48 0.00; Ru -2.71 7.82 0.00; Ru 4.07 0.78 0.00; Ru 2.71 3.13 0.00; Ru 1.36 5.48 0.00; Ru 0.00 7.82 0.00; Ru 6.78 0.78 0.00; Ru 5.42 3.13 0.00; Ru 4.07 5.48 0.00; Ru 2.71 7.82 0.00; Ru 9.49 0.78 0.00; Ru 8.13 3.13 0.00; Ru 6.78 5.48 0.00; Ru 5.42 7.82 0.00"}, "layers": [{"copies": 1, "per_nm²": 1.0, "each_further_copy_eV": {"rev-vdW-DF2": 0.67, "r²SCAN+rVV10": 0.73, "optB88-vdW": 0.54, "RPBE": 1.57, "range": "1.03 eV, 117% of their mean size (0.19 eV without RPBE)", "signs": "agree"}, "in_rev-vdW-DF2": {"copies_by_their_bonds": {"O to 1 Ru (×2)": 1}, "bonds_to_the_slab_Å": {"O–Ru": "2.11"}, "mean_bader_charge_e": -0.59, "work_function_eV": 4.96, "largest_move_of_a_slab_atom_Å": 0.06, "the_last_copy's_wavenumbers_cm-1": "84 115 129 315 321 348 738 954 1297 1322 1483 2964", "structure_Å": "O 2.59 3.31 2.13; C 2.04 4.30 2.69; O 1.47 5.28 2.13"}}, {"copies": 3, "per_nm²": 2.9, "each_further_copy_eV": {"rev-vdW-DF2": 0.53, "r²SCAN+rVV10": 0.56, "optB88-vdW": 0.39, "RPBE": 1.57, "range": "1.18 eV, 155% of their mean size (0.17 eV without RPBE)", "signs": "agree"}, "mean_of_all_copies_eV": {"rev-vdW-DF2": 0.58, "r²SCAN+rVV10": 0.62, "optB88-vdW": 0.44, "RPBE": 1.57}, "in_rev-vdW-DF2": {"copies_by_their_bonds": {"O to 1 Ru (×2)": 3}, "bonds_to_the_slab_Å": {"O–Ru": "2.10 to 2.11"}, "to_the_nearest_other_copy_Å": "2.79", "mean_bader_charge_e": -0.57, "work_function_eV": 4.46, "largest_move_of_a_slab_atom_Å": 0.06, "the_last_copy's_wavenumbers_cm-1": "117 148 166 322 331 352 743 956 1302 1326 1490 2954", "structure_Å": "O 3.90 5.58 2.11; C 3.33 6.56 2.67; O 2.74 7.53 2.11; O -5.17 7.99 2.11; C -4.64 8.99 2.67; O -4.07 9.97 2.11; O 9.22 0.91 2.11; C 8.09 0.87 2.67; O 6.96 0.86 2.11"}}, {"copies": 4, "per_nm²": 3.9, "each_further_copy_eV": {"rev-vdW-DF2": 0.53, "r²SCAN+rVV10": 0.53, "optB88-vdW": 0.38, "RPBE": 1.65, "range": "1.27 eV, 164% of their mean size (0.15 eV without RPBE)", "signs": "agree"}, "mean_of_all_copies_eV": {"rev-vdW-DF2": 0.57, "r²SCAN+rVV10": 0.6, "optB88-vdW": 0.42, "RPBE": 1.59}, "in_rev-vdW-DF2": {"copies_by_their_bonds": {"O to 1 Ru (×2)": 4}, "bonds_to_the_slab_Å": {"O–Ru": "2.09 to 2.11"}, "to_the_nearest_other_copy_Å": "2.69 to 2.74", "mean_bader_charge_e": -0.56, "work_function_eV": 4.23, "largest_move_of_a_slab_atom_Å": 0.07, "the_last_copy's_wavenumbers_cm-1": "112 156 169 321 326 352 744 953 1305 1325 1495 2951", "structure_Å": "O -0.25 7.98 2.11; C -0.77 8.99 2.66; O -1.30 9.99 2.10; O 0.21 2.98 2.09; C 0.76 1.99 2.65; O 1.29 0.99 2.09; O 7.00 0.90 2.10; C 8.13 0.82 2.66; O 9.26 0.79 2.09; O 1.53 5.58 2.10; C 2.09 6.56 2.66; O 2.69 7.53 2.10"}}, {"copies": 5, "per_nm²": 4.9, "each_further_copy_eV": {"rev-vdW-DF2": 0.44, "r²SCAN+rVV10": 0.45, "optB88-vdW": 0.28, "RPBE": 1.64, "range": "1.36 eV, 194% of their mean size (0.17 eV without RPBE)", "signs": "agree"}, "mean_of_all_copies_eV": {"rev-vdW-DF2": 0.54, "r²SCAN+rVV10": 0.57, "optB88-vdW": 0.4, "RPBE": 1.6}, "in_rev-vdW-DF2": {"copies_by_their_bonds": {"O to 1 Ru (×2)": 5}, "bonds_to_the_slab_Å": {"O–Ru": "2.09 to 2.11"}, "to_the_nearest_other_copy_Å": "2.69 to 2.72", "mean_bader_charge_e": -0.56, "work_function_eV": 4.06, "largest_move_of_a_slab_atom_Å": 0.07, "the_last_copy's_wavenumbers_cm-1": "119 163 168 320 326 353 745 953 1307 1324 1498 2949", "structure_Å": "O -0.23 8.00 2.09; C -0.75 9.01 2.65; O -1.30 10.00 2.10; O 0.25 2.96 2.08; C 0.77 1.96 2.65; O 1.30 0.95 2.09; O -1.52 5.39 2.09; C -2.10 4.42 2.66; O -2.69 3.45 2.10; O 7.00 0.83 2.09; C 8.13 0.78 2.65; O 9.26 0.75 2.08; O 1.53 5.57 2.09; C 2.08 6.55 2.66; O 2.69 7.51 2.10"}}, {"copies": 6, "per_nm²": 5.9, "each_further_copy_eV": {"rev-vdW-DF2": 0.45, "r²SCAN+rVV10": 0.45, "optB88-vdW": 0.29, "RPBE": 1.74, "range": "1.45 eV, 198% of their mean size (0.16 eV without RPBE)", "signs": "agree"}, "mean_of_all_copies_eV": {"rev-vdW-DF2": 0.52, "r²SCAN+rVV10": 0.55, "optB88-vdW": 0.38, "RPBE": 1.62}, "in_rev-vdW-DF2": {"copies_by_their_bonds": {"O to 1 Ru (×2)": 6}, "bonds_to_the_slab_Å": {"O–Ru": "2.08 to 2.12"}, "to_the_nearest_other_copy_Å": "2.67 to 2.72", "mean_bader_charge_e": -0.55, "work_function_eV": 3.91, "largest_move_of_a_slab_atom_Å": 0.07, "the_last_copy's_wavenumbers_cm-1": "132 163 189 323 332 350 747 954 1311 1322 1505 2939", "structure_Å": "O -0.23 7.95 2.08; C -0.76 8.95 2.65; O -1.33 9.93 2.09; O 0.17 2.93 2.07; C 0.72 1.93 2.64; O 1.24 0.93 2.08; O -1.53 5.39 2.08; C -2.09 4.41 2.64; O -2.66 3.43 2.08; O 6.98 0.80 2.08; C 8.11 0.76 2.64; O 9.24 0.73 2.08; O 1.47 5.59 2.07; C 2.05 6.55 2.64; O 2.70 7.50 2.10; O 3.01 3.23 2.08; C 4.14 3.22 2.64; O 5.28 3.26 2.09"}}, {"copies": 7, "per_nm²": 6.9, "each_further_copy_eV": {"rev-vdW-DF2": 0.49, "r²SCAN+rVV10": 0.49, "optB88-vdW": 0.33, "RPBE": 1.79, "range": "1.46 eV, 188% of their mean size (0.16 eV without RPBE)", "signs": "agree"}, "mean_of_all_copies_eV": {"rev-vdW-DF2": 0.52, "r²SCAN+rVV10": 0.54, "optB88-vdW": 0.37, "RPBE": 1.65}, "in_rev-vdW-DF2": {"copies_by_their_bonds": {"O to 1 Ru (×2)": 7}, "bonds_to_the_slab_Å": {"O–Ru": "2.08 to 2.11"}, "to_the_nearest_other_copy_Å": "2.66 to 2.70", "mean_bader_charge_e": -0.54, "work_function_eV": 3.77, "largest_move_of_a_slab_atom_Å": 0.07, "the_last_copy's_wavenumbers_cm-1": "128 161 191 319 330 346 747 952 1310 1322 1506 2933", "structure_Å": "O -1.46 5.36 2.07; C -2.05 4.40 2.63; O -2.67 3.44 2.08; O 1.48 5.60 2.07; C 2.05 6.57 2.63; O 2.67 7.53 2.08; O 3.02 3.25 2.08; C 4.15 3.26 2.64; O 5.28 3.31 2.08; O 0.17 2.96 2.07; C 0.72 1.98 2.63; O 1.26 0.98 2.07; O -0.17 7.99 2.07; C -0.71 8.98 2.63; O -1.27 9.97 2.07; O 7.00 0.83 2.07; C 8.13 0.78 2.63; O 9.26 0.75 2.07; O -5.29 7.67 2.08; C -4.16 7.70 2.65; O -3.02 7.72 2.09"}}, {"copies": 8, "per_nm²": 7.9, "each_further_copy_eV": {"rev-vdW-DF2": 0.46, "r²SCAN+rVV10": 0.42, "optB88-vdW": 0.34, "RPBE": 2.26, "range": "1.92 eV, 221% of their mean size (0.12 eV without RPBE)", "signs": "agree"}, "mean_of_all_copies_eV": {"rev-vdW-DF2": 0.51, "r²SCAN+rVV10": 0.53, "optB88-vdW": 0.37, "RPBE": 1.73}, "in_rev-vdW-DF2": {"copies_by_their_bonds": {"O to 1 Ru (×2)": 8}, "bonds_to_the_slab_Å": {"O–Ru": "2.08"}, "to_the_nearest_other_copy_Å": "2.61", "mean_bader_charge_e": -0.53, "work_function_eV": 3.67, "largest_move_of_a_slab_atom_Å": 0.04, "the_last_copy's_wavenumbers_cm-1": "179 210 256 334 355 364 755 952 1320 1326 1513 2944", "structure_Å": "O 6.68 5.68 2.06; C 6.10 6.65 2.62; O 5.51 7.62 2.05; O 2.61 8.03 2.06; C 2.03 9.00 2.62; O 1.44 9.96 2.05; O 3.97 0.99 2.06; C 3.39 1.96 2.62; O 2.80 2.92 2.05; O 3.84 5.46 2.06; C 2.71 5.47 2.62; O 1.58 5.50 2.05; O 1.13 0.76 2.06; C 0.00 0.78 2.62; O -1.13 0.81 2.05; O -0.23 7.80 2.06; C -1.36 7.82 2.62; O -2.49 7.85 2.05; O -0.10 3.34 2.06; C -0.68 4.31 2.62; O -1.27 5.27 2.05; O 7.90 3.11 2.06; C 6.77 3.13 2.62; O 5.64 3.16 2.05"}}, {"copies": 9, "per_nm²": 8.8, "each_further_copy_eV": {"rev-vdW-DF2": 3.89, "r²SCAN+rVV10": 4.23, "optB88-vdW": 3.68, "RPBE": 4.87, "range": "1.19 eV, 29% of their mean size (0.55 eV without RPBE)", "signs": "agree"}, "mean_of_all_copies_eV": {"rev-vdW-DF2": 0.89, "r²SCAN+rVV10": 0.94, "optB88-vdW": 0.74, "RPBE": 2.07}, "in_rev-vdW-DF2": {"copies_by_their_bonds": {"O to 1 Ru (×2)": 7, "O to 1 Ru": 2}, "bonds_to_the_slab_Å": {"O–Ru": "1.94 to 2.10"}, "to_the_nearest_other_copy_Å": "2.50 to 2.71", "mean_bader_charge_e": -0.51, "work_function_eV": 5.14, "largest_move_of_a_slab_atom_Å": 0.05, "the_last_copy_is_bonded": "O to 1 Ru (×2)", "the_last_copy's_wavenumbers_cm-1": "187 200 268 343 361 382 752 957 1311 1329 1490 2974", "structure_Å": "O 0.08 3.03 2.00; C 0.22 3.36 3.27; O 0.61 2.59 4.13; O 5.19 3.03 2.03; C 4.07 3.13 2.60; O 2.94 3.24 2.04; O -1.44 5.67 2.04; C -2.05 6.61 2.61; O -2.64 7.58 2.05; O 3.78 0.69 2.06; C 2.64 0.67 2.61; O 1.54 0.74 2.00; O 8.02 3.23 1.99; C 7.96 2.90 3.27; O 7.47 3.62 4.12; O 2.66 7.57 2.07; C 2.12 6.56 2.62; O 1.52 5.62 2.04; O 1.21 10.03 2.05; C 0.59 9.09 2.62; O 0.06 8.08 2.06; O 4.35 5.57 2.06; C 5.49 5.58 2.61; O 6.59 5.52 2.00; O 5.35 8.06 2.04; C 4.78 9.04 2.61; O 4.14 9.97 2.03"}}, {"copies": 10, "per_nm²": 9.8, "each_further_copy_eV": {"rev-vdW-DF2": 4.03, "r²SCAN+rVV10": 4.27, "optB88-vdW": 3.84, "RPBE": 5.23, "range": "1.39 eV, 32% of their mean size (0.43 eV without RPBE)", "signs": "agree"}, "mean_of_all_copies_eV": {"rev-vdW-DF2": 1.2, "r²SCAN+rVV10": 1.27, "optB88-vdW": 1.05, "RPBE": 2.39}, "in_rev-vdW-DF2": {"copies_by_their_bonds": {"O to 1 Ru (×2)": 6, "O to 1 Ru": 4}, "bonds_to_the_slab_Å": {"O–Ru": "1.95 to 2.07"}, "to_the_nearest_other_copy_Å": "2.42 to 2.65", "mean_bader_charge_e": -0.49, "work_function_eV": 6.33, "largest_move_of_a_slab_atom_Å": 0.07, "the_last_copy_is_bonded": "O to 1 Ru", "the_last_copy's_wavenumbers_cm-1": "50 150 192 230 249 286 683 978 1117 1316 1605 3012", "structure_Å": "O -1.45 5.54 2.03; C -2.58 5.64 2.59; O -3.71 5.60 2.01; O 5.38 2.89 2.01; C 5.84 1.86 2.60; O 6.49 0.93 2.03; O 2.62 3.33 2.04; C 2.00 4.30 2.59; O 1.40 5.24 2.00; O 4.16 5.53 1.98; C 4.55 5.31 3.24; O 3.87 5.68 4.19; O 8.15 3.10 2.01; C 8.31 2.91 3.30; O 7.62 3.44 4.15; O 5.51 7.88 2.03; C 5.88 7.91 3.30; O 5.59 8.80 4.08; O -0.03 2.87 2.03; C 0.54 1.88 2.58; O 1.16 0.96 1.97; O -1.62 10.10 2.00; C -2.18 9.14 2.60; O -2.64 8.11 2.02; O 3.80 9.97 2.00; C 3.24 8.99 2.58; O 2.76 7.97 2.01; O 0.03 7.82 1.98; C 0.38 7.63 3.25; O -0.13 8.27 4.15"}}, {"copies": 12, "per_nm²": 11.8, "each_further_copy_eV": {"rev-vdW-DF2": 4.86, "r²SCAN+rVV10": 5.14, "optB88-vdW": 4.66, "RPBE": 6.29, "range": "1.63 eV, 31% of their mean size (0.48 eV without RPBE)", "signs": "agree"}, "mean_of_all_copies_eV": {"rev-vdW-DF2": 1.81, "r²SCAN+rVV10": 1.92, "optB88-vdW": 1.65, "RPBE": 3.04}, "in_rev-vdW-DF2": {"copies_by_their_bonds": {"O to 1 Ru": 8, "O to 1 Ru (×2)": 4}, "bonds_to_the_slab_Å": {"O–Ru": "1.93 to 2.02"}, "to_the_nearest_other_copy_Å": "2.36 to 2.58", "mean_bader_charge_e": -0.44, "work_function_eV": 7.6, "largest_move_of_a_slab_atom_Å": 0.07, "the_last_copy_is_bonded": "O to 1 Ru (×2)", "the_last_copy's_wavenumbers_cm-1": "223 271 296 398 434 443 742 926 1290 1340 1442 3060", "structure_Å": "O 2.63 3.11 2.00; C 2.07 3.30 3.21; O 2.17 2.48 4.10; O 5.29 2.96 1.96; C 4.65 2.03 2.55; O 4.23 0.98 1.96; O -2.84 7.65 1.96; C -3.48 6.72 2.55; O -3.90 5.67 1.96; O 8.05 3.20 1.97; C 7.80 3.36 3.27; O 8.65 3.15 4.12; O 6.91 0.72 1.97; C 7.15 0.61 3.27; O 6.52 1.24 4.11; O -1.22 5.42 1.97; C -0.98 5.30 3.27; O -1.61 5.93 4.11; O 1.41 0.69 2.00; C 1.84 0.30 3.21; O 1.08 -0.01 4.10; O -0.08 7.90 1.97; C -0.33 8.05 3.27; O 0.52 7.84 4.12; O -0.07 2.92 1.97; C -0.57 1.91 2.55; O -1.25 1.02 1.96; O 4.88 7.17 4.10; C 4.78 7.99 3.21; O 5.34 7.80 2.00; O 4.12 5.39 2.00; C 4.55 4.99 3.21; O 3.79 4.68 4.10; O 1.46 5.71 1.96; C 2.14 6.61 2.55; O 2.64 7.62 1.97"}}], "denser_layers": "The search stopped once further copies bound over 3.5 eV more weakly than a lone one on PET-MAD. Beyond 10 in the cell further copies bind over 3.5 eV more weakly than a lone one in rev-vdW-DF2, so those rows are forced packings. A real layer may saturate well before that.", "unevenness": "In rev-vdW-DF2 these counts lie above patches of a thinner and a denser layer: 3 (0.20 eV a cell), 4 (0.21 eV a cell). Either the copies gather into islands, or the cell or the search missed a lower arrangement.", "whether_the_methods_agree_on_further_copies": {"margin_eV": 0.05, "on_each_member's_sign": {"agree": 10, "disagree": 0}, "on_each_pair's_order": {"agree": 23, "disagree": 13, "too_close_to_tell": 9}}, "run_times": ["a search for a fragment's layers with the learned potential PET-MAD (112 atoms): 2,074 s on 16 vCPUs (AMD EPYC).", "anneals by molecular dynamics, and relaxations with a learned potential, and not DFT, 10 runs (68 to 112 atoms): 84 to 142 s each on one shared H100.", "relaxations with a learned potential, and not DFT, 10 runs (68 to 112 atoms): 1 to 2 s each on one shared H100.", "rev-vdW-DF2 relaxation of a slab in our DFT code, 39 runs (64 to 112 atoms): 29 to 169 s each on 16 vCPUs (AMD EPYC, Intel Xeon).", "rev-vdW-DF2 single point on a slab in our DFT code, with a search for lower electronic states, 12 runs (64 to 112 atoms): 18 to 371 s each on 16 vCPUs (AMD EPYC).", "r²SCAN+rVV10 single point on a slab in our DFT code, with a search for lower electronic states, 11 runs (64 to 112 atoms): 115 to 211 s each on 16 vCPUs (AMD EPYC).", "optB88-vdW single point on a slab in our DFT code, with a search for lower electronic states, 11 runs (64 to 112 atoms): 35 to 67 s each on 16 vCPUs (AMD EPYC).", "RPBE single point on a slab in our DFT code, with a search for lower electronic states, 11 runs (64 to 112 atoms): 31 to 73 s each on 16 vCPUs (AMD EPYC).", "rev-vdW-DF2 force constants of an adsorbate by finite differences in our DFT code, 10 runs (68 to 112 atoms): 307 to 537 s each on 16 vCPUs (AMD EPYC)."]}